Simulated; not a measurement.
{"formula": "Gd3NbO7", "space_group": "C222_1", "property": "vacancy", "of": {"defect": "Nb vacancy", "charge": 0}, "method": {"name": "r²SCAN supercell, relaxed in a fixed cell", "program": "dft", "known_error": "In 25 pure metals the vacancy's energy was 0.3 eV from the measured one on average and up to 1.1 eV off, and five vacancies other than O's in compounds with a gap were 0.2 to 1.1 eV too low; no alloy or metallic compound was checked, and of magnetic compounds only two oxides, whose O vacancies were 0.3 and 0.9 eV too high."}, "notes": ["It is in an antiferromagnetic supercell of 66 atoms that repeats every 10.0 Å.", "In the compound the chemical potential of Nb is at most its element's, and wherever it is lower, the vacancy costs less by as much.", "Only the neutral defect was calculated, though in a crystal with a gap a charged one may cost less.", "The remaining notes are on the crystal's structure and ground state.", "In a wide-gap oxide of Ti, V, Nb, Ta, Mo or W, the gap in r²SCAN is typically 0 to 15% below the measured edge of absorption, by our tests.", "r²SCAN can choose the wrong magnetic order, or give one to a crystal that really has none."], "caution": "Some of these results are doubtful; see the notes after them.", "structure": {"cell": {"a": 7.6, "b": 10.618, "c": 7.522}, "sites": [["Gd", "4a", 0.0347, 0, 0], ["Gd", "8c", 0.2325, 0.2685, 0.7593], ["Nb", "4a", 0.5023, 0, 0], ["O", "4b", 0, 0.1288, 0.25], ["O", "4b", 0, 0.5654, 0.25], ["O", "4b", 0, 0.8612, 0.25], ["O", "8c", 0.1763, 0.373, 0.0439], ["O", "8c", 0.2041, 0.3778, 0.4772]], "relaxed_in": "r²SCAN", "starting_structure": "a calculated one from the Materials Project"}, "values": {"formation_energy_with_its_atom_put_in_its_element_eV": 14.55, "the_same_with_no_atom_moved_eV": 18.71, "element_as": "bcc Nb (space group Im-3m)", "change_of_net_moment_muB": 3.0}, "ground_state": {"method": "r²SCAN", "program": "dft", "energy_above_hull_meV_per_atom": 0, "magnetic_order": "antiferromagnetic", "kind_of_order_is_decided_in_this_method": false}, "notes_on_the_results": {"notes": ["Relaxing moves the nearest atoms: 6 O by between 0.47 Å inwards and 0.51 Å outwards. That counts only the distance from the site, and the whole move is up to 1.08 Å. The distances that shorten by 0.4 Å or more, to under 3.6 Å, are 1 Gd–O from 3.06 to 2.21 Å, 1 O–O from 2.90 to 1.21 Å, 1 Gd–O from 3.06 to 2.43 Å, 4 Gd–O from 3.06 to 2.58 Å, 1 Gd–Nb from 4.05 to 3.57 Å, 1 Gd–O from 4.29 to 3.43 Å and 12 more, which may include new bonds.", "The crystal's gap in r²SCAN is 3.24 eV, and the vacancy leaves 2.0 empty states in it, about 0.7 eV above the valence band, and 1.0 empty states in it, about 1.1 eV above the valence band.", "Many real oxides, nitrides and halides trap a hole on one or two anions beside a cation's vacancy, and a functional without exact exchange tends to spread it. So such a vacancy's empty levels may lie much deeper in the gap, and nothing here shows that it is a shallow acceptor.", "A learned potential (PET-OMat) gave DFT its first guess. It also pushed the atoms around this vacancy to look for other minima, and the lowest that it reached in that way led DFT to the form that counts. Such a search can miss a still lower one. Six further starting structures for DFT had a new bond or two between the vacancy's anions. Those gave no clearly lower form. Also relaxed: the same site from its first guess, 0.29 eV higher (its largest move is O's 1.38 Å and its shortest new contact is O–O at 1.22 Å); the same site from a starting structure with bonded anions, 0.60 eV higher (its largest move is O's 1.07 Å, its shortest new contact is O–O at 1.33 Å and its highest filled level lies about 0.6 eV above the valence band); the same site from a starting structure with bonded anions, 0.80 eV higher (its largest move is O's 1.89 Å, its shortest new contact is O–O at 1.34 Å and its highest filled level lies about 0.3 eV above the valence band); the same site from a starting structure with bonded anions, 1.35 eV higher; the same site from a starting structure with bonded anions, 1.78 eV higher; the same site from the undistorted crystal, 2.10 eV higher; the same site from a starting structure with bonded anions, 2.51 eV higher.", "The remaining notes are on the crystal's structure and ground state.", "The magnetic order is undecided, since the lowest states are too close to rank with confidence.", "The gap depends on the order: in r²SCAN and on the same k-points, another state, with a net moment of 7.0 μB per formula unit, has a gap that is 0.16 eV narrower."]}, "run_times": {"this_property": ["The learned potential PET-OMat, relaxations of a supercell with a vacancy (65 atoms, 1 defect position): 90 s on 16 vCPUs (Intel Xeon).", "r²SCAN relaxation in a fixed cell, 10 runs (9 k-points, spin-polarised): from 1.9 min (66 atoms, 7 steps) to 10 min (65 atoms, 32 steps) on 16 vCPUs (AMD EPYC), summing to 44 min.", "r²SCAN single point, 3 runs (spin-polarised): from 28 s (22 atoms, 72 k-points) to 2.1 min (65 atoms, 24 k-points) on 16 vCPUs (AMD EPYC), summing to 4.1 min.", "r²SCAN single point (22 atoms, 3×3×3 k-mesh, spin-polarised): 36 s on 4 vCPUs (AMD EPYC).", "Together these used 13 vCPU-hours.", "Its runs, timed or not, include those on the perfect crystal, but not any shared ones behind its element's energy."]}}